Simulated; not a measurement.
{"formula": "FeSO4·H2O", "space_group": "C2/c", "property": "electric field gradients and quadrupole couplings", "method": {"name": "r²SCAN+U (U = 2.5 eV on Fe)", "program": "dft", "known_error": "In our tests on 74 crystals, none a known magnet or with a U, 83 quadrupole couplings lay typically 10% from the measured ones, but small ones can be far off, and in four salts with nearly degenerate d orbitals Fe's Mössbauer splittings were mostly 1.6 to 3 times too large."}, "notes": ["The gradients are for atoms at rest. Vzz is the tensor's principal value of largest size. A coupling is the size of eQVzz/h, for the isotope's tabulated quadrupole moment Q (Stone, IAEA, INDC(NDS)-0833, 2021). A site's number counts its element's sites in the structure's order.", "The gradients are those of the magnetic state, whose order, uneven filling of the orbitals or slight distortion can give a site a gradient or an asymmetry that the structure's symmetry forbids. Where it makes a site's atoms differ, the largest is given. An NQR line leaves out the hyperfine field of that order, which would split it.", "Our tests had no ²H. Where water or a CH₃, NH₃ or NH₄ group turns, a measured coupling is an average, and can be far smaller.", "The remaining notes are on the crystal's structure and ground state.", "In our tests on oxides, the gap in r²SCAN with a U missed measured ones by 0.5 eV on average, and was about as often too wide as too narrow.", "r²SCAN+U can choose the wrong magnetic order, or give one to a crystal that really has none."], "caution": "Some of these results are doubtful; see the notes after them.", "structure": {"cell": {"a": 6.983, "b": 7.675, "c": 7.635, "beta": 116.04}, "sites": [["Fe", "4c", 0.25, 0.25, 0], ["H", "8f", 0.0859, 0.033, 0.7073], ["S", "4e", 0, 0.4097, 0.25], ["O", "4e", 0, 0.8923, 0.25], ["O", "8f", 0.0158, 0.3014, 0.0986], ["O", "8f", 0.1925, 0.4759, 0.8383]], "relaxed_in": "r²SCAN+U (U = 2.5 eV on Fe)", "starting_structure": "a measured one from the Crystallography Open Database"}, "values": {"sites": {"Fe": {"Vzz_1e21_V_per_m2": 17.8, "asymmetry": 0.17}, "H": {"Vzz_1e21_V_per_m2": 3.35, "asymmetry": 0.07, "isotope": "2H", "quadrupole_coupling_size_MHz": 0.231, "highest_NQR_line_MHz": 0.178}, "S": {"Vzz_1e21_V_per_m2": -1.78, "asymmetry": 0.89, "isotope": "33S", "quadrupole_coupling_size_MHz": 2.99, "highest_NQR_line_MHz": 1.68}, "O1": {"Vzz_1e21_V_per_m2": -10.4, "asymmetry": 0.98, "isotope": "17O", "quadrupole_coupling_size_MHz": 6.45, "highest_NQR_line_MHz": 1.71}, "O2": {"Vzz_1e21_V_per_m2": 14.0, "asymmetry": 0.1, "Vzz_axis": "towards a neighbouring S", "isotope": "17O", "quadrupole_coupling_size_MHz": 8.64, "highest_NQR_line_MHz": 2.59}, "O3": {"Vzz_1e21_V_per_m2": 14.1, "asymmetry": 0.25, "Vzz_axis": "towards a neighbouring S", "isotope": "17O", "quadrupole_coupling_size_MHz": 8.73, "highest_NQR_line_MHz": 2.59}}}, "ground_state": {"method": "r²SCAN+U", "program": "dft", "energy_above_hull_meV_per_atom": 0, "magnetic_order": "antiferromagnetic"}, "notes_on_the_results": {"notes": ["By Löwdin's projections, O1's p orbital along the axis of Vzz holds 1.89 electrons, and the two across it 1.60 each on average; O2's p orbital along the axis of Vzz holds 1.47 electrons, and the two across it 1.80 each on average; O3's p orbital along the axis of Vzz holds 1.46 electrons, and the two across it 1.81 each on average. These counts move charge from anions to cations, so they compare only between sites with like neighbours, and to about 0.03 electron. In our tests such counts followed large changes of a gradient, but not always those of about 10%.", "Where the asymmetry is near 1, Vzz's sign and axis say little.", "The remaining notes are on the crystal's structure and ground state.", "The electrons with a U may settle in several states, and this is the lowest that a search found in this cell."]}, "run_times": {"this_property": ["r²SCAN+U single point with electric field gradients (36 atoms, 120 k-points, spin-polarised): 29 s on 16 vCPUs (AMD EPYC).", "r²SCAN+U single point (36 atoms, 120 k-points, spin-polarised): 41 s on 16 vCPUs (AMD EPYC).", "Together these used 19 vCPU-minutes."]}}